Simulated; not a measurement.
{"formula": "AuSn4", "space_group": "Ccce", "property": "dilute substitutional solute", "of": {"solute": "In"}, "method": {"name": "r²SCAN supercell, relaxed in a fixed cell and corrected for its strain", "program": "dft", "known_error": "In pure non-magnetic metals, plain r²SCAN missed 22 measured heats of solution by 0.13 eV on average and up to 0.5, 32 changes of volume by 0.6 Å³ and up to 3.8, with transition metals' the worst, and 18 bindings with a vacancy by 0.07 eV and up to 0.2, and all three heats at saturation were 0.3 to 0.7 eV too high; no compound was checked."}, "notes": ["One atom of In took the place of one of Sn or Au in a supercell of 60 atoms that repeats every 11.9 Å, and the atoms were relaxed in the fixed cell. Each of two unlike sites was calculated.", "The values leave out spin–orbit coupling.", "The remaining notes are on the crystal's structure and ground state.", "r²SCAN puts grey tin, the reference for Sn, about 0.1 eV per atom too far below white tin, the metal (against the real difference in Mehl et al., arXiv:2010.07168). So a metal's formation energy can be about 0.1 eV too high for each Sn atom, as our fit to measured intermetallics also finds, with a wide scatter. That changes its energy above the hull only where elemental Sn is a competing phase."], "values": {"replaces": "Sn", "heat_of_solution_from_its_element_eV": -0.3, "chemical_potential_of_the_replaced_atom_for_that_heat_from_its_element_eV": 0.0, "heat_of_solution_at_saturation_eV": 0.02, "change_of_volume_Å3_per_solute_atom": -1.1}, "structure": {"origin_choice": 2, "cell": {"a": 6.577, "b": 11.853, "c": 6.538}, "sites": [["Au", "4a", 0, 0.25, 0.25], ["Sn", "16i", 0.1647, 0.1194, 0.5852]], "relaxed_in": "r²SCAN", "starting_structure": "a measured one from the Crystallography Open Database"}, "ground_state": {"method": "r²SCAN", "program": "dft", "energy_above_hull_meV_per_atom": 85, "magnetic_order": "none"}, "notes_on_the_results": {"notes": ["Its heat of solution on Sn is −0.30 eV, counted from tetragonal In (space group I4/mmm), so dissolving it gives off heat. By these energies the host lies above a mixture of other phases, and so can't grow in equilibrium. The conditions that those would set stand in for its growth, with a chemical potential, counted from the element at 0 K, of 0.00 eV for Sn. The heat would be 0.53 eV on Au. At saturation the heat on Sn is 0.02 eV, with chemical potentials, counted from the elements at 0 K, of −0.32 eV for In and 0.00 eV for Sn, in equilibrium with elemental Sn, solid Au₂Sn₃ from our own calculations and solid AuIn₂ from the Materials Project. That heat depends on how stable solid Au₂Sn₃ really is, for which only a predicted structure was used. With little or no cost even then, it may dissolve far beyond the dilute limit, or form a compound that isn't listed. The host lies 85 meV per atom above its competing phases of other formulas, and is taken as level with them for the chemical potentials, which is a convention: setting them by the host and some of those phases could move a heat by many times that much.", "With the In on Sn, relaxing moves the nearest atoms: 2 Au by 0.03 Å outwards; 6 Sn by 0.01 Å inwards on average. The In stays on the site, and as nearest neighbours has 2 Au at 2.90 to 2.94 Å and 7 Sn at 3.04 to 3.47 Å. By the cell's stress and the host's bulk modulus, each atom of In would shrink the crystal by 1.1 Å³, or 4% of a mean atom's volume. This state has no moments, and no run started with one on the solute.", "On Au the In would change the volume by +13.3 Å³, and has 8 Sn at 3.04 to 3.08 Å.", "No site between the atoms was calculated. Each cell was relaxed again after the In had been pushed 0.3 Å off its place, so that no symmetry could hold it. That gained no more than 0.02 eV. A lower form may still have been missed. Zero-point motion and the entropy of vibrations are left out.", "The remaining notes are on the crystal's structure and ground state.", "The crystal's relaxation began in space group Aea2 with 10 atoms in the primitive cell, and ended within 0.03 Å of the higher symmetry of space group Ccce."]}, "run_times": {"this_property": ["Choice of a supercell: 2 s on 16 vCPUs (Intel Xeon).", "r²SCAN single point, 5 runs: from 13 s (10 atoms, 750 k-points) to 9.1 min (60 atoms, 5×5×5 k-mesh) on 16 vCPUs (AMD EPYC), summing to 14 min.", "r²SCAN relaxation in a fixed cell, 6 runs (60 atoms, 16 k-points): from 57 s (4 steps) to 2.2 min (5 steps) on 16 vCPUs (AMD EPYC), summing to 10 min.", "Together these used 6.4 vCPU-hours.", "Its runs, timed or not, include those on the perfect crystal, but not any shared ones behind its elements' energies and its competing phases."]}}